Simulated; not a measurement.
{"step": "Ru(PhEt)(chd)* + O* → Ru(cyclo[C(CH2CH2)CHCHCHCHCH])(chd)* + OH*", "abbreviations": {"PhEt": "ethylbenzene, C8H10", "chd": "1,3-cyclohexadiene, C6H8"}, "face": "Ru(10-15)", "about": "Part of a network of reactions for the thermal atomic layer deposition of Ru on itself. The slab was cut from the crystal at rev-vdW-DF2's lattice (a = 2.711, c = 4.276 Å), and is 7.2 Å thick, with its lowest 50% of atoms held. It has narrow (0001) terraces, between steps of both close-packed sorts. In rev-vdW-DF2's tests of this slab with Cl, CO and an adatom, a finer k-mesh than the energies' moved an energy of adsorption by up to 0.01 eV (0.6%), a wider cell (where the site was the same) by 0.01 eV (0.6%), and more held layers by 0.13 eV (7.0%), where the percentages are of those energies' mean size.", "method": "Plane-wave PAW DFT in our DFT code. rev-vdW-DF2 made the structures and vibrations, from starts that learned potentials proposed, and r²SCAN+rVV10, optB88-vdW and RPBE are single points on those structures. optB88-vdW is close kin to rev-vdW-DF2, so their agreement shows little, and RPBE has no dispersion, so it binds large fragments too weakly. A star marks what is adsorbed. Each fragment is alone in its cell on a clean face, where a film that grows is crowded and rough. Energies are electronic, with no zero-point energy unless they say so. The slab is Ru100, with its lowest 50 atoms held, in a cell of 1.69 nm² by 25 Å, with a dipole correction. Its k-mesh is 2×2 shifted for structures and 2×2 shifted for energies, which are extrapolated from a Gaussian smearing of 0.2 eV. Each energy had a search for lower electronic states. rev-vdW-DF2's also tested for a magnet, and the other methods have spin only where it found one. Wavenumbers are with the slab held still, so by the reduced mass the stretch of a bond to one of its atoms is too low, by up to about half where that atom is much the lighter. Reactants and products are each at their lowest found, and apart, from runs that aren't among those timed here. For a metal complex that any cycle doses, a whole silane, H2, O2, O3 and N2O, that is only among the forms in which it lands from the gas. Atoms count as bonded within 1.22 times the sum of their covalent radii plus 0.1 Å, and hollows of different stacking aren't told apart.", "search": "The learned potential PET-MAD began 18 scans and 40 guesses with the bonds half made, and refined the lowest, which it also tried at 24 other places. Another learned potential climbed from 32 copies of the lowest tops. A second search began from a low pose of Ru(PhEt)(chd)* that DFT had relaxed. DFT tried 4 of the lowest paths, and a lower one may exist. Moves between sites and conformers are taken to be faster than the step. One calculator jumped between all these structures, which is the likely cause of any warning on its trajectory's energy.", "known_errors": ["Against 15 barriers of small molecules on Ru, Rh, Ir and NiAl, derived from measurements (three are those of functionals that match molecular beams, one of them RPBE), the mean absolute error was 0.41 eV (46% of the mean size) in rev-vdW-DF2, 0.50 (55%) in r²SCAN+rVV10, 0.35 (39%) in optB88-vdW and 0.16 (18%) in RPBE. On average rev-vdW-DF2 put the 7 from the gas 0.56 eV (77%) too low, the 5 splittings on the surface 0.29 eV (31%) too low and the 3 recombinations 0.28 eV (22%) too high. In rev-vdW-DF2, 29 differences between them of over 0.2 eV (0.87 on average) were 58% off, and 86% had the right sign. So rev-vdW-DF2 missed our pass mark (0.2 eV and 25%, with differences under 50% off and 85% right in sign). RPBE met it. Trends between faces are barely tested. No measured case had a halogen, a precursor or a large ligand, or was on Mo or a silicide.", "In all 26 whole reactions that were checked against tabulated enthalpies (of metal halides, carbonyls and RuO₄), all four methods put the way from the gaseous precursor to the film too far uphill, by a mean 1.6 to 1.9 eV a molecule (47% to 57% of the mean size). Their spread doesn't show this error, and how it's shared among the steps is unknown.", "A random 162 steps were searched again on PET-MAD alone, about three times as hard and from another seed. In rev-vdW-DF2 its top was over 0.1 eV lower (about 14% of a typical barrier) in 24, and that much higher in 11. Only 10 of the lower ones were converged saddles that lead to the products, and those were at most 0.5 eV lower.", "As a test of the program alone, VASP made r²SCAN+rVV10 single points on the same structures for 1099 steps of smaller fragments without spin. Its barriers differed from our DFT code's by a mean 0.004 eV (0.6% of their mean size), and by at most 0.03."], "outcome": "The top is a saddle that was converged on DFT's forces, with a negative curvature along its mode. DFT relaxations from its two sides gave the structures before and after it. Those could stop at 0.05 eV/Å, so either may be a shelf and no true minimum.", "top_above_the_reactants_eV": {"rev-vdW-DF2": 1.67, "r²SCAN+rVV10": 1.73, "optB88-vdW": 1.8, "RPBE": 2.36, "range": "0.69 eV, 37% of their mean size (0.13 eV without RPBE)"}, "reaction_energy_eV": {"rev-vdW-DF2": 0.49, "r²SCAN+rVV10": 0.43, "optB88-vdW": 0.5, "RPBE": 0.75, "range": "0.32 eV, 59% of their mean size (0.07 eV without RPBE)", "signs": "agree"}, "rates": {"about": "By transition-state theory, at kT/h over the highest in free energy of the top and the two sides, with no tunnelling, diffusion or count of equivalent paths. Where two fragments meet, a constant is per site, and is to be multiplied by both coverages. The adsorbate's atoms vibrate harmonically on a rigid slab, with imaginary modes and those under 50 cm⁻¹ raised to that, which understates the entropy of what is loosely bound.", "°C": [200, 300, 400], "forward": {"rev-vdW-DF2_zero_point_change_to_the_top_eV": -0.16, "rev-vdW-DF2_prefactor_over_the_top_at_300_°C_per_s": "3.2e+11", "log10_rate_constant_per_s": {"rev-vdW-DF2": [-4.6, -1.8, 0.2], "r²SCAN+rVV10": [-5.2, -2.3, -0.2], "optB88-vdW": [-6.0, -2.9, -0.8], "RPBE": [-12.0, -7.9, -5.0], "range": [7.4, 6.1, 5.2], "range_without_RPBE": [1.4, 1.1, 1.0]}}, "backward": {"rev-vdW-DF2_zero_point_change_to_the_top_eV": -0.11, "rev-vdW-DF2_prefactor_over_the_top_at_300_°C_per_s": "1.2e+11", "log10_rate_constant_per_s": {"rev-vdW-DF2": [-0.2, 1.7, 3.1], "r²SCAN+rVV10": [-1.5, 0.7, 2.2], "optB88-vdW": [-1.5, 0.7, 2.2], "RPBE": [-4.8, -2.1, -0.2], "range": [4.6, 3.8, 3.3], "range_without_RPBE": [1.3, 1.0, 0.9]}}}, "in_rev-vdW-DF2": {"apart": {"Ru(PhEt)(chd)*": "Ru to 5 Ru; C to 1 Ru (×8); C to 2 Ru", "O*": "O to 2 Ru", "Ru(cyclo[C(CH2CH2)CHCHCHCHCH])(chd)*": "Ru to 5 Ru; C to 1 Ru (×6); H to 1 Ru; C to 2 Ru", "OH*": "O to 2 Ru"}, "along_the_path": {"before": {"eV_against_the_top_on_the_structures_mesh": -1.73, "parting_C2–H5_Å": 1.1, "forming_H5–O34_Å": 3.84, "bonded": "Ru to 5 Ru; C to 1 Ru (×8); C to 2 Ru; O to 2 Ru"}, "top": {"eV_against_the_top_on_the_structures_mesh": 0.0, "parting_C2–H5_Å": 1.52, "forming_H5–O34_Å": 1.21, "bonded": "Ru to 5 Ru; C to 1 Ru (×8); H to 1 Ru; C to 2 Ru; O to 2 Ru"}, "after": {"eV_against_the_top_on_the_structures_mesh": -1.03, "parting_C2–H5_Å": 3.18, "forming_H5–O34_Å": 0.98, "bonded": "Ru to 5 Ru; C to 1 Ru (×8); C to 2 Ru; O to 2 Ru"}}, "at_the_top": {"bonds_to_the_slab_Å": {"Ru1–Ru(s)": [2.5, 2.59, 2.6, 2.65, 2.67], "C2–Ru(s)": [2.36], "H4–Ru(s)": [1.98], "C9–Ru(s)": [2.22], "C10–Ru(s)": [2.27], "C12–Ru(s)": [2.27], "C14–Ru(s)": [2.21], "C18–Ru(s)": [2.36], "C20–Ru(s)": [2.28, 2.32], "C22–Ru(s)": [2.27], "C32–Ru(s)": [2.15], "O34–Ru(s)": [2.0, 2.02]}, "own_bonds_Å": {"C2–C6": 1.5, "C6–C9": 1.51, "C9–C10": 1.48, "C10–C12": 1.46, "C12–C14": 1.43, "Ru1–C16": 2.23, "C14–C16": 1.46, "C9–C18": 1.43, "C16–C18": 1.45, "C20–C22": 1.48, "Ru1–C24": 2.13, "C22–C24": 1.49, "C24–C26": 1.52, "C26–C29": 1.53, "C20–C32": 1.45, "C29–C32": 1.52, "H5–O34": 1.21}, "bader_charge_e": -1.46, "bader_charges_e": {"Ru1": 0.26, "C2": -0.36, "C6": 0.07, "C9": -0.09, "C10": -0.12, "C12": -0.11, "C14": -0.11, "C16": -0.1, "C18": -0.12, "C20": -0.22, "C22": -0.15, "C24": -0.13, "C26": 0.03, "C29": 0.05, "C32": -0.12, "O34": -0.97}, "work_function_eV": {"clean": 4.87, "with_it": 4.11}, "d_band_centre_of_the_bonded_atoms_when_clean_eV": -1.43, "largest_move_of_a_slab_atom_Å": 0.15, "wavenumbers_cm-1": "1490i 71 88 108 119 139 140 169 187 198 211 215 238 265 284 293 299 307 318 341 354 392 408 438 461 471 484 487 508 547 552 560 610 668 686 693 776 776 784 785 820 840 851 854 868 875 894 896 906 918 930 966 974 981 1000 1016 1026 1052 1076 1084 1114 1127 1129 1140 1157 1176 1222 1237 1240 1265 1286 1288 1307 1312 1322 1326 1332 1348 1354 1373 1378 1388 1409 1417 1434 2552 2670 2740 2818 2842 2875 2888 2948 2956 2972 2978 2989 2997 3036 3045 3058 3074", "structure_Å": "Ru1 0.00 0.00 0.63; C2 3.20 4.85 1.33; H3 3.19 5.94 1.39; H4 3.78 4.31 0.52; H5 4.70 4.76 1.58; C6 2.34 4.04 2.25; H7 2.74 4.07 3.29; H8 1.31 4.45 2.31; C9 2.29 2.60 1.80; C10 3.58 1.99 1.42; H11 4.48 2.57 1.67; C12 3.71 0.55 1.60; H13 4.73 0.14 1.67; C14 2.63 -0.25 2.07; H15 2.84 -1.25 2.45; C16 1.33 0.34 2.38; H17 0.80 -0.12 3.22; C18 1.20 1.78 2.23; H19 0.37 2.27 2.74; C20 -3.60 -1.84 1.79; H21 -4.63 -1.53 2.10; C22 -2.61 -0.76 1.59; H23 -3.00 0.24 1.81; C24 -1.23 -0.92 2.11; H25 -1.11 -0.30 3.01; C26 -0.75 -2.35 2.34; H27 0.14 -2.35 2.99; H28 -0.39 -2.80 1.38; C29 -1.83 -3.27 2.91; H30 -1.47 -4.32 2.88; H31 -2.00 -3.02 3.97; C32 -3.16 -3.16 2.18; H33 -3.94 -3.81 2.58; O34 5.89 4.91 1.40; Ru(s) -0.86 1.26 -1.47; Ru(s) 0.48 -1.21 -1.50; Ru(s) -2.14 -0.99 -0.62; Ru(s) 1.13 2.29 -0.07; Ru(s) 2.47 -0.20 -0.14; Ru(s) 2.40 4.55 -0.88; Ru(s) 3.68 2.10 -0.84; Ru(s) -4.69 -0.85 -0.01; Ru(s) -3.36 -3.29 0.04; Ru(s) 6.98 3.85 0.07; Ru(s) 5.69 6.36 0.04"}}, "notes": ["Whatever has over nine atoms other than H is in a wider cell than the rest. Each energy is taken against its own cell's clean slab."], "doubts": ["Some of these results are doubtful; see the notes after them."], "notes_on_the_results": {"doubts": ["Ru(PhEt)(chd)* is 0.23 eV higher in rev-vdW-DF2 in the lowest pose found with no bond past the usual limit.", "Ru(PhEt)(chd)* has a ring that lies on the slab, and holds its Ru by only one carbon, so it's well on the way to splitting."]}, "run_times": ["a search for a fragment's poses with the learned potential PET-MAD (133 atoms): 1,886 s on 16 vCPUs (AMD EPYC).", "a search for a step's saddles with the learned potential PET-MAD, 2 runs (134 atoms): 1,076 to 1,653 s each on 16 vCPUs (AMD EPYC).", "rev-vdW-DF2 search for a saddle and its ends in our DFT code, with the learned potential PET-MAD choosing the steps, 4 runs (134 atoms): 1,625 to 8,066 s each on 16 vCPUs (AMD EPYC).", "rev-vdW-DF2 relaxation of a slab in our DFT code (100 atoms): 60 s on 16 vCPUs (AMD EPYC).", "rev-vdW-DF2 single point on a slab in our DFT code, with a search for lower electronic states, 3 runs (100 to 134 atoms): 44 to 753 s each on 16 vCPUs (AMD EPYC).", "r²SCAN+rVV10 single point on a slab in our DFT code, with a search for lower electronic states, 2 runs (100 to 134 atoms): 226 to 945 s each on 16 vCPUs (AMD EPYC, Intel Xeon).", "optB88-vdW single point on a slab in our DFT code, with a search for lower electronic states, 2 runs (100 to 134 atoms): 54 to 179 s each on 16 vCPUs (AMD EPYC, Intel Xeon).", "RPBE single point on a slab in our DFT code, with a search for lower electronic states, 2 runs (100 to 134 atoms): 59 to 228 s each on 16 vCPUs (Intel Xeon).", "searches for saddles and their ends with a learned potential, and not DFT (134 atoms): 28 s on one shared H100.", "rev-vdW-DF2 force constants of an adsorbate by finite differences in our DFT code, 6 runs (134 atoms): 1,188 to 6,359 s each on 16 vCPUs (AMD EPYC, Intel Xeon)."]}